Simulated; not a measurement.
{"formula": "Mg2SnSiP4", "space_group": "I-4", "property": "point defect", "of": {"defect": "Mg vacancy", "site": ["Mg", "2c", 0, 0.5, 0.25]}, "method": {"name": "DD-RSH-CAM supercell at one k-point, with the atoms held where r²SCAN left them after a search in PBEsol, and corrected for its size", "program": "VASP 6.6.1, with our DFT code for the band gap and the permittivities, and pydefect 0.10.1 for the correction", "known_error": "This sort of defect wasn't checked systematically, but donors' levels deeper than 0.1 eV were 0.4 eV from measured ones on average, and anion vacancies' 0.2 eV."}, "notes": ["The remaining notes are on the crystal's structure and ground state.", "The gap in r²SCAN is typically 20 to 30% too narrow, by our tests."], "caution": "Some of these results are doubtful; see the notes after them.", "structure": {"cell": {"a": 5.8, "c": 10.888}, "sites": [["Mg", "2a", 0, 0, 0], ["Mg", "2c", 0, 0.5, 0.25], ["Sn", "2b", 0, 0, 0.5], ["Si", "2d", 0, 0.5, 0.75], ["P", "8g", 0.2287, 0.273, 0.8661]], "relaxed_in": "r²SCAN", "starting_structure": "a calculated one from the Open Quantum Materials Database"}, "values": {"host_band_gap_eV": 2.5, "stable_charges": [4, 3, 2, -1, -2], "further_charges_may_be_stable": true, "transition_levels": [{"charges": "+4/+3", "above_valence_band_eV": 0.21, "below_conduction_band_eV": 2.29}, {"charges": "+3/+2", "above_valence_band_eV": 0.22, "below_conduction_band_eV": 2.27}, {"charges": "+2/-1", "above_valence_band_eV": 0.96, "below_conduction_band_eV": 1.53}, {"charges": "-1/-2", "above_valence_band_eV": 1.19, "below_conduction_band_eV": 1.31}]}, "ground_state": {"method": "r²SCAN", "program": "our DFT code", "energy_above_hull_meV_per_atom": 4, "magnetic_order": "none"}, "notes_on_the_results": {"notes": ["Charges from +4 to −2 were calculated, in a supercell of 48 atoms whose images lie 10.7 Å apart. There, at one mean-value k-point, away from Γ, VASP relaxed 42 defect structures with PBEsol, and then, with r²SCAN, the best at each charge that the defect held. A relaxation stops, often at its first step in the second functional, once it is predicted to gain under 4 meV more in the first or 8 meV in the second, and that gain is counted. One that runs out of steps may have up to 50 meV left. The size correction (after Kumagai and Oba) uses a static permittivity of 10.3 to 10.9 by axis. Of two sites it is on the one that is lowest at a charge of −2, by 0.10 eV in PBEsol. Its other charges were started only there, and on another site its levels may differ.", "VASP then ran DD-RSH-CAM on eight of the defect's structures and on the perfect cell, with the atoms held. Those are the states that were stable in r²SCAN or might become so, and the hybrid hasn't tested any other charge. The valence-band top is the perfect cell's highest level, moved by r²SCAN's step from its k-point to the true top, and the gap of 2.5 eV is DD-RSH-CAM's by our DFT code. These values leave out spin–orbit coupling, which hardly changes the ground state's gap. DD-RSH-CAM's share of exact exchange falls from 100% at short range to 12% at long range, which is the inverse of the crystal's electronic permittivity, and is half way between at 0.4 Å.", "As the Fermi level rises through the gap, the defect's charge goes from +4 to +3, then +2, then −1, then −2. (+4/+3) lies 0.21 eV above the valence-band top and 2.29 eV below the conduction-band bottom. (+3/+2) lies 0.22 eV above the valence-band top and 2.27 eV below the conduction-band bottom. (+2/−1) lies 0.96 eV above the valence-band top and 1.53 eV below the conduction-band bottom. It takes more than one electron at once (negative U), and there the charge +1 lies 0.20 eV higher and 0 lies 0.06 eV higher. (−1/−2) lies 1.19 eV above the valence-band top and 1.31 eV below the conduction-band bottom.", "Counting from the valence-band top, the study from r²SCAN's energies, in HSE06's gap of 2.3 eV, has (+4/+3) at 0.02 eV; (+3/+2) at 0.09 eV; (+2/−1) at 0.81 eV; (−1/−2) at 1.17 eV. That puts (+4/+3) 2.32 eV, (+3/+2) 2.25 eV, (+2/−1) 1.53 eV and (−1/−2) 1.18 eV below HSE06's conduction-band bottom.", "At a charge of −2, its 4 nearest P (at first 2.57 Å away) move about 0.15 Å inwards. At a charge of −1, with one unpaired electron and 58% of the atoms' spin on one P, its 4 nearest P (at first 2.57 Å away) move by up to 0.1 Å outwards and 0.2 Å inwards. At a charge of +2, one P atom nearby moves 2.7 Å, into the empty site, and then has 3 P at 2.24 to 2.37 Å. At a charge of +3, with one unpaired electron and 50% of the atoms' spin on one Sn, one P atom nearby moves 2.7 Å, into the empty site, and then has 3 P at 2.24 to 2.36 Å. At a charge of +4, one P atom nearby moves 2.7 Å, into the empty site, and then has 3 P at 2.23 to 2.37 Å.", "At a charge of +4 at least one starting structure didn't settle, or rearranged the whole cell, and is left out. At a charge of 0 or above, the vacancy's holes can bond the anions around it in many ways. So further starting structures brought those anions together, or moved one towards the empty site. The most promising new structures, if any, were also relaxed in r²SCAN, and count where it finds them clearly lower. A still lower one isn't ruled out. That near the valence-band top, and at so high a charge, (+4/+3) and (+3/+2) may not lie in the gap at all, given the error of the correction for the cell's size.", "At a charge of +2, +3 and +4 it has in effect become P on Mg's site beside a vacancy of P. No barrier to that change was calculated, so a plain vacancy may persist, with other levels. Only the nearest neighbours are listed, so longer bonds may be left out.", "The study in r²SCAN has these doubts, which the hybrid hasn't tested. With the Fermi level at the valence-band top, Sn on Mg's site and a distant vacancy of Sn together cost 1.8 eV less, so there this vacancy may turn into such a pair.", "The charge +3 is stable by only 0.01 eV, which is within this method's error, so it may not be stable at all."]}, "run_times": {"this_property": ["Our DFT code, r²SCAN DFPT permittivity and Born charges with their ground state (8 atoms, 75 k-points, further k-points of its own for the field's response): 15 s on 16 vCPUs (AMD EPYC).", "Our DFT code, RPA@r²SCAN dielectric matrix at one q-point with its ground state (8 atoms, 4 k-points, 764 empty bands, 150 eV screening cutoff): 22 s on 16 vCPUs (Intel Xeon).", "Our DFT code, DD-RSH-CAM single point (8 atoms, 4×4×4 k-mesh): 22 s on 16 vCPUs (AMD EPYC).", "Our DFT code, DD-RSH-CAM's screened stand-in single point with band energies (8 atoms, 4×4×4 k-mesh, bands at 2 k-points): 26 s on 16 vCPUs (AMD EPYC).", "Our DFT code, r²SCAN single point (8 atoms, 4×4×4 k-mesh): 6 s on 4 vCPUs (AMD EPYC).", "Our DFT code, HSE06 single point with band energies (8 atoms, 4×4×4 k-mesh, bands at 2 k-points): 41 s on 16 vCPUs (AMD EPYC).", "Our DFT code, r²SCAN single point with band energies (8 atoms, 5×5×5 k-mesh, bands at 4 k-points): 9 s on 4 vCPUs (AMD EPYC).", "Our DFT code, r²SCAN DFPT Γ-point phonons, permittivity and Born charges with their ground state (8 atoms, 75 k-points, further k-points of its own for the field's response): 23 s on 16 vCPUs (AMD EPYC).", "pydefect, finite-size charge corrections, 56 runs: 2 to 3 s each on 4 vCPUs (AMD EPYC), summing to 2.1 min.", "Its runs, timed or not, include those on the perfect crystal, and the semilocal search for the defect's structures."]}}